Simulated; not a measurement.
{"formula": "CaPd4In3", "space_group": "P4/mmm", "property": "optical response and colour of a metal", "method": {"name": "r²SCAN", "program": "dft", "known_error": "In our tests on 21 metals, its reflectance near 633 nm missed the measured one by 4 percentage points in the median, but by 19 to 28 in copper, TiN and AuAl₂, and in an earlier test by 38 in VN."}, "notes": ["The spectrum is that of independent particles, without local fields or spin–orbit coupling. The free electrons' damping isn't calculated, but taken as 0.1 eV. The transitions between bands are smeared by 0.1 eV, and their lifetimes, which would smooth peaks and dips, are left out.", "A reflectance is a flat surface's at normal incidence, and the colour is that of its mirror reflection in daylight. They and ε are means over polarisations. The film is free-standing and has that mean ε, and the sunlight is AM1.5G. The sphere is far smaller than the wavelength, and a value for a range is a mean over photon energy.", "The lowest plasmon is taken as the first energy at which ε₁ rises through zero with an ε₂ under 2, or under 5 if that zero is sharp. The strongest peak of energy loss can lie far higher. Over 8 eV ε₁ often grazes zero, so the plasmon can be many eV wide, and another zero could have counted. Its energy hasn't been tested against measurement."], "structure": {"cell": {"a": 4.686, "c": 6.656}, "sites": [["Ca", "1a", 0, 0, 0], ["Pd", "4i", 0, 0.5, 0.2695], ["In", "1b", 0, 0, 0.5], ["In", "1c", 0.5, 0.5, 0], ["In", "1d", 0.5, 0.5, 0.5]], "relaxed_in": "r²SCAN", "starting_structure": "a calculated one from the Alexandria database"}, "values": {"unscreened_plasma_energy_of_free_electrons_eV": 6.72, "least_unscreened_plasma_energy_over_polarisations_eV": 6.45, "polarisation_of_plasmon_and_onset": "none, as they are those of the mean ε", "lowest_plasmon_eV": 11.34, "interband_onset_eV": null, "reflectance_percent": {"450 nm": 45, "550 nm": 52, "633 nm": 50, "650 nm": 51}, "permittivity_at_633_nm": {"ε1": -3.3, "ε2": 11}, "interband_ε2": {"0.5 eV": 38, "0.75 eV": 20, "1 eV": 8.6, "1.25 eV": 5.7, "1.5 eV": 4.7, "2 eV": 10, "3 eV": 8.3, "5 eV": 6.0}, "plasmonic_quality_−ε1/ε2_at_633_nm": 0.3, "colour_CIELAB": {"L*": 76, "a*": -1, "b*": 6, "C*": 6}, "sunlight_absorbed_by_an_opaque_piece_percent": 33, "daylight_through_a_10_nm_film_percent": 39, "width_of_hyperbolic_range_eV": 0.0, "absorption_of_a_small_sphere_in_water_um2_per_um3": {"400 to 700 nm": 27, "700 to 1350 nm": 7.0}, "mean_interband_ε2_from_800_to_2500_nm": 13}, "ground_state": {"method": "r²SCAN", "program": "dft", "energy_above_hull_meV_per_atom": 40, "magnetic_order": "none"}, "notes_on_the_results": {"notes": ["The free electrons' plasma energy is 6.72 eV (6.9 across c and 6.4 along c). The mean ε₁ first rises through zero at 4.40 eV, but with an ε₂ of 6.4 that is too damped to count as a plasmon. The lowest zero that is sharp, or has little loss, is the plasmon at 11.34 eV.", "Up to 8 eV, the mean ε₂ of the transitions between bands has local peaks of 11 at 2.1 eV and 5.6 at 6.3 eV. It is already over 1 at 0.3 eV, the lowest energy that is looked at, so no onset is given. A clear window, in which it stays under 1 just above the plasmon, is looked for only where the plasmon lies under 5 eV.", "At 633 nm, depending on the polarisation, it reflects 48% across c and 55% along c, a contrast of 6 points by the unrounded values.", "Between 0.5 and 5 eV, a small sphere of it in water absorbs with its most prominent peak at 1.74 eV, where its cross-section for each volume is 24 μm² per μm³ and ε is −5.0 + 6.3i. By 5 eV that cross-section has risen further, to 70. The sphere's plasmon needs ε₁ near −3.5 and a small ε₂.", "From 6.36 eV to 7.17 eV, ε₁ is negative for one polarisation and positive for another, and that is the widest of several such stretches. But to count as hyperbolic it has to be larger in size than ε₂ in both, and no such range is 0.05 eV wide. Within that stretch it comes nearest at 6.87 eV, where ε is −1.0 + 5.5i across c and 0.91 + 5.1i along c."]}, "run_times": {"this_property": ["r²SCAN single point with independent-particle optics (8 atoms, 392 k-points, 196-point k-mesh for the optics, 132 bands, k·p interpolation between the k-points): 65 s on 4 vCPUs (AMD EPYC)."]}}